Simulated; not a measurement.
{"material": "amorphous SiO₂/largely crystalline HfO₂ with an oxide layer of 75% Ti and 25% Eu", "family": "dipole layers between amorphous silica and largely crystalline hafnia", "design": {"dopant": "Eu", "codopant": "Ti", "share": 75}, "added_cations_1e14_per_cm2": {"Eu": 1.81, "Ti": 5.44}, "method": "Learned potentials made this structure. NEP89 quenched the two films, and PET-MAD relaxed them, and then, with every mass set to 25 u, melted the middle of the stack at 5000 K, held it at 3200 K for 4.5 ps, cooled it to 1400 K in 9 ps and then to 100 K, and relaxed it. r²SCAN in VASP at 420 eV (PAW, Γ point, dipole correction) then relaxed it for up to 12 steps, towards 0.12 eV/Å. Atoms tagged 0 stayed where the potentials put them, and those tagged 2 moved as one body. A threshold shift is the vacuum step of a blank, which is the same stack with a layer of HfO₂, less this stack's. The learned potential is poor for open 4f shells, so it melted Y in place of Eu, and only the DFT relaxation tells the two apart. There Eu is trivalent, with its 4f electrons held in the core, so their levels are left out of the gap. Our DFT code has no PAW file of Eu, Gd or Yb with 4f in the core, so VASP calculated these cells. The undoped ones are our DFT code's.", "check_against_measurements": "This method missed its check: for six elements, differences between mean shifts were 0.32 V off, where 0.25 was allowed and predicting no change gives 0.44. That supports a large change's direction, and not its size. The other quantities are unchecked. No measured shift was compared for Eu. Measured with Ti alone, in other stacks: about +0.25 V for 1 nm of its oxide (Maeng et al., Applied Physics Letters 96, 082905, 2010).", "limits": "There is no silicon channel, gate metal or fixed charge, and the layer was put at the interface by hand. The potentials have no explicit long-range electrostatics. PET-MAD's energies favour large dipoles more than r²SCAN's do, so it probably exaggerates differences between layers. The slab's free faces can set its gap. The melt's height is fixed by an assumed volume for each oxide, which the added thickness mostly repeats.", "note": "This is one small glass. Its step scatters from glass to glass by 0.6 to 1.2 V, depending on the layer, so only the mean of many is a prediction. A state's shares are of its weight inside VASP's PAW spheres, and another division would give other shares.", "zero_of_the_shifts": "The blank only adds HfO₂ to HfO₂, which should shift nothing, yet its vacuum step lies 0.26 ± 0.05 V from that of the stack with no layer, for an unknown cause. So the zero of these shifts is unsure by about that much, and those from the blank were mostly more negative than the measured ones. This layer's mean shift is negative from the blank and positive from the stack with no layer, so the calculation doesn't show which way it moves a threshold.", "threshold_shift_of_all_cells_V": {"mean": -0.197, "standard_error": 0.057, "cells": 125, "mean_from_the_stack_with_no_layer": 0.061}, "r2SCAN": {"vacuum_step_hafnia_less_silica_eV": -1.744, "slab_gap_eV": 3.213, "highest_filled_state_shares": {"Si": 0.0, "O": 0.91, "Hf": 0.06, "Ti": 0.02, "Eu": 0.01}, "lowest_empty_state_shares": {"Si": 0.0, "O": 0.1, "Hf": 0.03, "Ti": 0.86, "Eu": 0.01}, "threshold_shift_V": 0.271, "largest_force_left_eV_per_angstrom": 0.358, "dopants": {"Eu": {"effective_coordination_number": 5.18, "oxygen_bond_angstrom": 2.287, "share_of_its_oxygens_on_Si": 0.27, "share_of_its_oxygens_on_Hf": 0.82}, "Ti": {"effective_coordination_number": 4.36, "oxygen_bond_angstrom": 1.873, "share_of_its_oxygens_on_Si": 0.23, "share_of_its_oxygens_on_Hf": 0.64}}, "Si_O_Si_bridges": 43, "oxygens_on_one_Si": 10, "O_O_bonds": 0}, "structure_from_the_learned_potentials": {"cell_angstrom": [10.5, 10.5, 29.0], "elements": "Si Si O O O O O Si O O Si O O O Si O O O Si O O Si Si O O O O Si O O O O Si O Si O Si O Si O O O O O Si O Si Si Si O O Si Si O O O O O O Si O O O O O Si O Si Si O Si O O O O Hf O Hf Hf Hf O O O O O O Hf Hf Hf O O O Hf Hf Hf O O O O O Hf O O O O Hf Hf O O Hf O Hf O O O Hf Hf O O O Hf Hf O O Hf O Hf Hf O Hf O Hf O O O O O O O O O O O O O O O O O Ti Ti O O Eu O O O Eu O Ti Ti O O O O Ti Ti", "tags": "00011101010000001100100100011011000111101101111110000000010110110001011022212212211211211212211211212222111122221212121212111122212211111111222211111111111111111111111", "positions_angstrom": [[7.484, 8.54, 6.224], [7.099, 0.85, 6.212], [1.597, 6.34, 5.882], [6.516, 0.336, 12.6], [3.266, 4.153, 13.565], [10.229, 8.263, 14.318], [4.735, 9.194, 8.89], [2.186, 7.257, 11.209], [6.748, 2.186, 5.346], [9.43, 8.877, 11.688], [2.865, 2.581, 6.349], [6.34, 3.605, 7.457], [8.898, 7.745, 6.271], [1.711, 3.65, 5.912], [1.023, 4.974, 6.523], [5.766, 0.5, 7.112], [9.32, 1.022, 14.197], [7.162, 10.327, 15.534], [5.43, 6.338, 5.988], [4.28, 2.982, 5.709], [6.441, 2.458, 11.056], [6.027, 9.98, 8.363], [9.657, 0.68, 8.043], [3.265, 6.41, 16.575], [5.428, 6.012, 7.603], [2.886, 7.628, 7.838], [1.308, 4.886, 8.125], [4.101, 5.392, 12.917], [1.318, 6.224, 10.356], [9.919, 5.189, 6.331], [6.541, 0.198, 9.734], [9.087, 6.554, 12.637], [6.574, 5.019, 8.239], [10.076, 2.051, 8.837], [5.82, 3.424, 5.916], [1.572, 3.26, 10.042], [6.971, 0.914, 11.14], [10.004, 2.892, 11.486], [10.094, 7.835, 12.749], [6.456, 7.503, 5.558], [3.023, 1.248, 10.509], [9.838, 4.629, 9.642], [7.07, 8.876, 7.772], [3.404, 6.396, 11.833], [5.618, 3.824, 10.802], [6.482, 4.786, 9.816], [4.529, 6.952, 15.651], [2.189, 0.664, 11.831], [9.737, 10.205, 10.822], [3.097, 2.569, 7.948], [2.08, 8.963, 5.752], [1.762, 10.338, 6.583], [2.645, 7.499, 6.234], [8.332, 1.097, 7.232], [2.472, 10.2, 8.026], [7.482, 9.965, 5.412], [10.321, 6.966, 8.282], [2.634, 8.496, 10.245], [4.007, 6.961, 5.544], [0.429, 5.732, 9.164], [3.154, 10.126, 12.583], [2.395, 1.121, 5.828], [9.596, 10.026, 9.197], [4.199, 3.535, 10.093], [0.201, 0.15, 6.912], [9.241, 6.435, 7.161], [7.943, 5.784, 7.852], [10.458, 3.148, 9.983], [3.154, 8.936, 8.76], [8.589, 0.789, 11.185], [2.968, 2.612, 9.591], [5.884, 4.93, 5.26], [5.481, 4.306, 21.724], [5.483, 7.807, 21.717], [8.008, 0.813, 21.918], [10.381, 7.716, 19.678], [8.006, 7.811, 21.915], [4.224, 0.806, 23.301], [5.377, 0.93, 19.614], [9.474, 4.309, 23.313], [2.754, 7.803, 21.908], [1.392, 9.597, 19.98], [4.176, 5.71, 19.109], [0.234, 0.819, 21.72], [6.675, 4.176, 17.987], [10.35, 4.524, 13.869], [4.226, 4.304, 23.306], [5.551, 4.379, 19.656], [2.624, 2.425, 18.324], [5.514, 2.558, 23.681], [0.414, 6.055, 16.102], [0.23, 4.306, 21.73], [9.474, 7.81, 23.302], [7.71, 9.744, 17.35], [7.993, 2.534, 18.205], [3.075, 2.552, 23.736], [9.318, 9.46, 19.524], [9.164, 0.882, 17.71], [0.266, 9.561, 23.664], [6.713, 2.578, 20.052], [1.643, 9.557, 22.197], [0.232, 7.805, 21.719], [2.758, 0.809, 21.91], [3.076, 9.554, 23.722], [3.697, 8.131, 18.768], [10.372, 0.725, 19.588], [0.109, 4.361, 19.542], [6.659, 0.893, 18.11], [8.325, 6.064, 23.734], [9.478, 0.81, 23.304], [5.485, 0.816, 21.722], [1.639, 2.556, 22.21], [4.242, 2.804, 19.416], [5.514, 9.557, 23.668], [9.55, 3.986, 17.677], [6.89, 6.059, 22.206], [10.4, 2.512, 13.362], [8.006, 4.31, 21.927], [1.473, 6.092, 20.071], [3.076, 6.059, 23.732], [5.547, 7.747, 19.485], [6.893, 9.561, 22.205], [9.453, 6.012, 19.565], [7.613, 2.68, 16.112], [7.309, 1.535, 14.474], [6.576, 6.085, 20.125], [4.223, 7.804, 23.296], [1.638, 6.054, 22.209], [8.327, 9.56, 23.733], [2.375, 9.474, 18.171], [0.265, 6.061, 23.68], [6.89, 2.56, 22.212], [3.709, 0.48, 18.562], [1.42, 2.527, 20.04], [6.689, 8.22, 17.978], [9.388, 2.544, 19.732], [3.169, 2.624, 16.39], [5.43, 3.962, 15.202], [9.471, 8.864, 16.75], [8.074, 3.253, 13.383], [8.327, 2.559, 23.74], [5.514, 6.058, 23.673], [0.266, 2.556, 23.683], [2.755, 4.305, 21.924], [5.052, 1.492, 14.453], [5.874, 6.267, 16.319], [0.374, 2.769, 15.531], [8.363, 5.192, 15.343], [1.156, 7.66, 18.056], [3.992, 2.952, 14.831], [6.716, 4.67, 16.197], [5.398, 4.699, 12.162], [4.554, 6.399, 14.1], [4.823, 9.905, 13.842], [6.15, 9.599, 20.129], [1.775, 4.401, 18.186], [1.709, 1.732, 13.002], [0.067, 0.607, 16.038], [0.736, 0.169, 11.219], [8.677, 4.977, 13.506], [2.596, 6.159, 18.291], [4.543, 8.542, 15.497], [1.223, 0.877, 18.0], [1.174, 7.706, 12.372], [1.574, 9.395, 16.218], [0.336, 7.949, 16.032], [10.148, 4.449, 15.986]]}, "structure_after_r2SCAN": {"cell_angstrom": [10.5, 10.5, 29.0], "elements": "Si Si O O O O O Si O O Si O O O Si O O O Si O O Si Si O O O O Si O O O O Si O Si O Si O Si O O O O O Si O Si Si Si O O Si Si O O O O O O Si O O O O O Si O Si Si O Si O O O O Hf O Hf Hf Hf O O O O O O Hf Hf Hf O O O Hf Hf Hf O O O O O Hf O O O O Hf Hf O O Hf O Hf O O O Hf Hf O O O Hf Hf O O Hf O Hf Hf O Hf O Hf O O O O O O O O O O O O O O O O O Ti Ti O O Eu O O O Eu O Ti Ti O O O O Ti Ti", "tags": "00011101010000001100100100011011000111101101111110000000010110110001011022212212211211211212211211212222111122221212121212111122212211111111222211111111111111111111111", "positions_angstrom": [[7.484, 8.54, 6.224], [7.099, 0.85, 6.212], [1.597, 6.34, 5.882], [6.612, 0.395, 12.528], [3.17, 4.272, 13.466], [10.1, 8.483, 14.273], [4.735, 9.194, 8.89], [2.102, 7.326, 11.196], [6.748, 2.186, 5.346], [9.377, 9.054, 11.69], [2.865, 2.581, 6.349], [6.34, 3.605, 7.457], [8.898, 7.745, 6.271], [1.711, 3.65, 5.912], [1.023, 4.974, 6.523], [5.766, 0.5, 7.112], [9.352, 1.308, 13.825], [7.663, 10.594, 15.536], [5.43, 6.338, 5.988], [4.28, 2.982, 5.709], [6.354, 2.495, 11.005], [6.027, 9.98, 8.363], [9.657, 0.68, 8.043], [3.222, 6.562, 16.428], [5.428, 6.012, 7.603], [2.886, 7.628, 7.838], [1.308, 4.886, 8.125], [4.042, 5.499, 12.85], [1.256, 6.24, 10.386], [9.919, 5.189, 6.331], [6.536, 0.216, 9.712], [9.006, 6.706, 12.566], [6.574, 5.019, 8.239], [10.076, 2.051, 8.837], [5.82, 3.424, 5.916], [1.558, 3.252, 10.044], [6.987, 1.001, 11.059], [9.998, 2.991, 11.492], [10.007, 7.979, 12.722], [6.456, 7.503, 5.558], [3.076, 1.268, 10.428], [9.818, 4.635, 9.601], [7.07, 8.876, 7.772], [3.356, 6.498, 11.772], [5.582, 3.893, 10.786], [6.488, 4.825, 9.818], [4.514, 7.089, 15.546], [2.239, 0.699, 11.728], [9.731, 10.332, 10.789], [3.097, 2.569, 7.948], [2.08, 8.963, 5.752], [1.762, 10.338, 6.583], [2.645, 7.499, 6.234], [8.332, 1.097, 7.232], [2.472, 10.2, 8.026], [7.482, 9.965, 5.412], [10.321, 6.966, 8.282], [2.548, 8.547, 10.217], [4.007, 6.961, 5.544], [0.423, 5.738, 9.16], [3.118, 10.077, 12.446], [2.395, 1.121, 5.828], [9.624, 10.027, 9.188], [4.16, 3.626, 10.076], [0.201, 0.15, 6.912], [9.241, 6.435, 7.161], [7.943, 5.784, 7.852], [10.44, 3.166, 9.964], [3.154, 8.936, 8.76], [8.599, 0.96, 11.028], [2.971, 2.661, 9.565], [5.884, 4.93, 5.26], [5.283, 4.497, 21.479], [5.285, 7.997, 21.473], [7.811, 1.003, 21.673], [10.224, 7.932, 19.422], [7.808, 8.002, 21.67], [4.027, 0.997, 23.056], [5.242, 1.121, 19.378], [9.276, 4.499, 23.068], [2.557, 7.994, 21.664], [1.192, 9.762, 19.755], [4.064, 5.924, 18.958], [0.036, 1.01, 21.475], [6.601, 4.34, 17.806], [10.296, 4.602, 13.733], [4.028, 4.495, 23.062], [5.42, 4.555, 19.422], [2.477, 2.554, 18.064], [5.316, 2.749, 23.436], [0.42, 6.147, 15.934], [0.032, 4.497, 21.485], [9.277, 8.0, 23.057], [7.726, 9.86, 17.457], [7.88, 2.703, 18.035], [2.877, 2.743, 23.491], [9.098, 9.664, 19.288], [9.086, 1.088, 17.636], [0.068, 9.752, 23.419], [6.55, 2.76, 19.844], [1.445, 9.748, 21.952], [0.034, 7.996, 21.475], [2.561, 1.0, 21.666], [2.878, 9.745, 23.477], [3.576, 8.342, 18.586], [10.272, 0.966, 19.362], [-0.032, 4.559, 19.315], [6.563, 1.056, 17.927], [8.127, 6.255, 23.49], [9.28, 1.001, 23.06], [5.287, 1.007, 21.477], [1.441, 2.747, 21.965], [4.127, 2.999, 19.081], [5.316, 9.748, 23.424], [9.449, 4.153, 17.506], [6.693, 6.25, 21.962], [10.688, 2.656, 13.274], [7.808, 4.5, 21.682], [1.317, 6.257, 19.861], [2.878, 6.25, 23.488], [5.399, 7.907, 19.284], [6.695, 9.752, 21.96], [9.338, 6.223, 19.3], [7.596, 2.862, 15.941], [7.335, 1.686, 14.303], [6.437, 6.257, 19.908], [4.025, 7.994, 23.052], [1.44, 6.244, 21.964], [8.129, 9.75, 23.488], [2.25, 9.655, 17.975], [0.067, 6.252, 23.436], [6.692, 2.751, 21.967], [3.562, 0.654, 18.385], [1.267, 2.663, 19.795], [6.561, 8.36, 17.805], [9.248, 2.764, 19.567], [3.076, 2.642, 16.153], [5.28, 4.059, 15.137], [9.431, 8.85, 16.812], [7.727, 3.491, 13.252], [8.129, 2.75, 23.496], [5.316, 6.248, 23.428], [0.068, 2.747, 23.439], [2.557, 4.496, 21.679], [5.133, 1.55, 14.333], [5.863, 6.393, 16.165], [0.324, 2.836, 15.425], [8.335, 5.352, 15.186], [1.098, 7.803, 17.892], [3.943, 2.978, 14.633], [6.672, 4.776, 16.004], [5.338, 4.789, 12.125], [4.496, 6.547, 13.997], [4.839, 9.924, 13.665], [6.03, 9.788, 19.895], [1.671, 4.546, 17.988], [1.952, 1.827, 12.92], [-0.288, 0.55, 15.785], [0.722, 0.327, 11.206], [8.596, 5.067, 13.353], [2.475, 6.313, 18.115], [4.586, 8.683, 15.441], [1.095, 1.004, 17.76], [1.086, 7.787, 12.358], [1.488, 9.495, 16.046], [0.287, 8.012, 15.952], [10.1, 4.543, 15.814]]}, "run_times": ["melt and quench of 2 cells with the learned potential PET-MAD, 64 runs (167 atoms): 2,162 to 5,588 s each on 4 vCPUs (AMD EPYC, Intel Xeon).", "r²SCAN relaxation in VASP, 128 runs (167 atoms): 905 to 18,581 s each on 16 vCPUs (AMD EPYC, Intel Xeon).", "HSE06 single point in VASP, 4 runs (167 atoms): 1,545 to 2,309 s each on 16 vCPUs (AMD EPYC)."]}